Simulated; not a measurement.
{"formula": "YMgAlSe4", "space_group": "Imma", "property": "self-trapping of a carrier as a small polaron", "of": {"carrier": "electron"}, "method": {"name": "r²SCAN+rVV10 supercell at one k-point, searched from several distortions in PBEsol, with the carrier's self-interaction avoided by taking its energy from an orbital of the distorted, neutral cell and its forces from a run with a twentieth of it", "program": "VASP 6.6.1, with our DFT code for the permittivities", "known_error": "In 34 cases in oxides and halides, of which only three were free holes, it agreed with measurement on whether a carrier traps itself."}, "notes": ["A starting distortion around a single atom was calculated for Y and Al, and for no other element.", "Only a few of the crystal's bonds and sites were distorted, so a trap elsewhere isn't ruled out."], "caution": "The crystal's structure or ground state is in some doubt; see the notes after the results.", "structure": {"cell": {"a": 7.867, "b": 7.874, "c": 11.121}, "sites": [["Y", "4c", 0.25, 0.25, 0.25], ["Mg", "4a", 0, 0, 0], ["Al", "4e", 0, 0.25, 0.619], ["Se", "8h", 0, 0.0065, 0.7524], ["Se", "8i", 0.2408, 0.25, 0.9963]], "relaxed_in": "r²SCAN+rVV10", "starting_structure": "a calculated one from the Alexandria database"}, "values": {"trapping_energy_eV": 0.0}, "ground_state": {"method": "r²SCAN+rVV10", "program": "our DFT code", "energy_above_hull_meV_per_atom": 58, "magnetic_order": "none"}, "notes_on_the_results": {"notes": ["The supercell has 56 atoms, and its images lie 11.1 Å apart. In that cell, at one mean-value k-point, away from Γ, VASP relaxed three starting distortions with PBEsol, in which none bound the electron, and then the likeliest of them with r²SCAN+rVV10. In r²SCAN+rVV10, at that k-point, the undistorted cell's lowest empty orbital is 53% on Y, 25% on Se and 20% on Al, counting only what lies within spheres about the atoms, which would miss much of it if it is s-like.", "No self-trapped electron was found. From the likeliest starting structure it spread too far to count as localised in both functionals, even when the forces that it exerts on the atoms were artificially increased. So the trapping energy is given as 0. A large polaron, wider than the cell, isn't ruled out.", "The remaining notes are on the crystal's structure and ground state.", "At its size, the gap in r²SCAN+rVV10 is typically 20 to 40% too narrow, by our tests, and can be under half the real one."]}, "run_times": {"this_property": ["Our DFT code, r²SCAN single point, 2 runs (14 atoms): 8 s (3×3×3 k-mesh) and 18 s (5×5×5 k-mesh) on 4 vCPUs (AMD EPYC).", "Our DFT code, r²SCAN single point with band energies (14 atoms, 3×3×3 k-mesh, bands at 47 k-points): 10 s on 16 vCPUs (AMD EPYC).", "Our DFT code, r²SCAN single point with band energies (14 atoms, 3×3×3 k-mesh, bands at 5 k-points): 11 s on 4 vCPUs (AMD EPYC).", "Our DFT code, r²SCAN DFPT Γ-point phonons, permittivity and Born charges with their ground state (14 atoms, 72 k-points, further k-points of its own for the field's response): 60 s on 16 vCPUs (AMD EPYC)."]}}